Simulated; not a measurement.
{"formula": "C", "crystal": "diamond", "space_group": "Fd-3m", "property": "how much a point defect lowers the lattice thermal conductivity", "of": {"defect": "H on C's site", "site": "8a (0.125, 0.125, 0.125)", "charge": 0, "unpaired_electrons": 1, "guest's_distance_from_that_site_in_r²SCAN_Å": 0.58, "masses_amu": {"H": 1.0, "C": 12.0}, "1e20_per_cm3_as_percent_of_the_atoms": 0.056}, "series": ["Defects on C's site in diamond, at a charge of 0, as scatterers of heat", "H on C's site in diamond, at each charge, as a scatterer of heat", "H on C's site in different crystals, at a charge of 0, as a scatterer of heat"], "method": {"programs": "VASP 6.6.1 for the forces, phono3py 4.13 for three-phonon scattering and the Boltzmann equation, FourPhonon 1.3 for four-phonon scattering, and our own scripts for the sum over the three lowest branches, isotope scattering (by Tamura's formula), relaxations, force constants and T-matrix", "steps": ["The defect's spin and starting structure were taken from a separate search of ours in VASP, among several structures. By that search's energies in r²SCAN, set against HSE06's band edges, this is its stable charge for Fermi levels from 0.69 to 2.52 eV above the valence-band top, in a gap of 5.3 eV.", "It was relaxed in r²SCAN in supercells of 64 and 216 sites, and from r²SCAN's structure in HSE06 and in PBEsol in 64, each at that method's own lattice constants, with its spin held. Since one k-point can distort a defect in the small supercell, r²SCAN relaxed it there with 4 symmetric ones, and the force that one alone then leaves was taken out of the other two methods' relaxations. Its distances and stretching constants are given for the large supercell in r²SCAN, and for the small one in the other two. ", "In each of those, force constants were calculated for the guest and its first neighbours, and for any far-moved or spin-bearing atoms and their neighbours, by moves of ±0.02 Å, with symmetry used for equivalent atoms. In r²SCAN's small supercell that was done for the nearest 17 atoms, out to about the second neighbours, and every method takes the outer ones' part from there. HSE06 and PBEsol take the change from the small supercell to the large one from r²SCAN. Further out, to about 7 Å, the change in the force constants comes from the defect's strain and the pure crystal's third-order constants.", "Each phonon's rate of scattering is the T-matrix's, which holds to all orders for one defect in an endless crystal (after Mingo and others, 2010). It's averaged over the defect's orientations, multiplied by the concentration, and added to the phonon's other rates. A rate that is given for a frequency is a weighted mean over the phonons within about 12% of it, each scaled to it as the fourth power (or within about 20% and as the square, for the pure crystal's). So near a sharp resonance it can be far from the rate at that very frequency. Mass and bonds interfere, so their separate parts don't add up to the whole. A resonance here is a frequency at which one scattering channel's phase shift rises through an odd multiple of π/2, where that channel scatters as strongly as it can. It may be sharp or very broad, and is counted only if the shift goes on by at least 0.1π before it falls back. The shifts are found with the crystal's spectrum smoothed over about 0.2% of its highest frequency, so a resonance that needs a sharper feature of that spectrum, such as a flat band's edge, isn't counted. In 200 tests on coarser grids of frequencies and wavevectors, 96% gave the same result within 3%. In the others the lowest resonance moved by up to 60%, or was found on only one grid.", "The pure crystal was relaxed in each method, at 0 K and with no thermal expansion. HSE06's was relaxed in r²SCAN with the hybrid's change in the forces and stress added, as found in a supercell of 64 atoms.", "Its harmonic force constants come from moving each atom by ±0.02 Å, in r²SCAN in a supercell of 216 atoms. HSE06's and PBEsol's are those, plus the method's own difference from r²SCAN in 64 atoms. Each supercell has one k-point, away from Γ, and a cutoff of 420 eV.", "Its third- and fourth-order constants were fitted to the forces in small, randomly shaken supercells, in r²SCAN and in PBEsol. HSE06 has no fit of its own. It takes r²SCAN's, with the third order multiplied by 1.06, the ratio of the two methods' cubic forces in one shaken supercell.", "The conductivity is the lattice's alone, with three-phonon, four-phonon and natural isotope scattering, and is a mean over directions unless one is named. Relaxation times were summed over a mesh of 29,791 wavevectors, except in the three lowest branches, which our own script summed over 6,000 distinct ones that crowd towards Γ. There the three- and four-phonon rates are interpolated, with the three-phonon ones near Γ calculated on meshes two and four times as fine. For longer waves than were calculated, both are taken to fall as the square of the frequency. What the full solution of the Boltzmann equation adds to the relaxation times' result was taken from a mesh of 9,261 wavevectors, and the tunnelling between branches was added."], "known_error": "This method missed our pass mark against measurements at 300 K. For 11 impurities that give few free carriers, r²SCAN's added thermal resistivity is typically off by a factor of 1.6, either way, where the mark was 1.5. The worst three are off by 2.5 to 3, and the conductivity itself typically by 22%. Of 21 pairs of their samples that differ clearly, 15 are in the right order. A twelfth impurity gave no result. The change in the force constants is cut off beyond the nearest atoms, in every method alike. Against r²SCAN's own forces for a frozen sound wave, on ten dopants, that put the bonds' part of the scattering off by about 10% in the middle of the acoustic band, and by a typical factor of 1.5 (2.7 at worst) at the lowest frequencies tested, either way. Against published calculations of 12 defects, r²SCAN's added resistivity is within 40% for nine. For three shallow dopants it's about two to four times smaller than theirs, which we haven't explained."}, "results": {"r²SCAN": {"mean_conductivity_at_300_K_W_per_m_K": {"pure": 2250, "1e17 per cm³": 2240, "1e18 per cm³": 2140, "1e19 per cm³": 1560, "1e20 per cm³": 653, "1e21 per cm³": 229}, "defects_per_cm3_that_lower_it_by": {"a tenth": 2.1e+18, "half": 2.7e+19}, "with_1e20_defects_per_cm3": {"fall_at_300_K_percent": 71, "added_thermal_resistivity_at_300_K_m_K_per_kW": 1.1, "conductivity_at_300_K_with_part_of_the_scattering_W_per_m_K": {"the change of mass alone": 1570, "the change of the bonds alone": 586}, "other_conductivities_W_per_m_K": {"at 200 K": {"pure": 4770, "with_defects": 1260}, "at 400 K": {"pure": 1540, "with_defects": 517}, "at 600 K": {"pure": 964, "with_defects": 425}, "with boundaries that limit free paths to 20 nm, at 300 K": {"pure": 77.9, "with_defects": 62.0}, "with boundaries that limit free paths to 100 nm, at 300 K": {"pure": 314, "with_defects": 164}, "with boundaries that limit free paths to 1000 nm, at 300 K": {"pure": 1220, "with_defects": 344}}, "below_which_half_of_the_heat_is_carried_by_relaxation_times_at_300_K": {"frequency_THz": {"pure": 14}, "free_path_nm": {"pure": 500}}, "mean_scattering_rates_of_phonons_at_300_K_per_ns": {"4 THz": {"by_the_defects": 0.56, "by_their_mass_alone": 0.034, "by_their_bonds_alone": 0.57, "in_the_pure_crystal": 4.3}, "6 THz": {"by_the_defects": 3.0, "by_their_mass_alone": 0.17, "by_their_bonds_alone": 3.7, "in_the_pure_crystal": 8.7}, "8 THz": {"by_the_defects": 11, "by_their_mass_alone": 0.51, "by_their_bonds_alone": 39, "in_the_pure_crystal": 13}, "12 THz": {"by_the_defects": 75, "by_their_mass_alone": 2.4, "by_their_bonds_alone": 100, "in_the_pure_crystal": 19}, "16 THz": {"by_the_defects": 170, "by_their_mass_alone": 8.1, "by_their_bonds_alone": 160, "in_the_pure_crystal": 21}, "24 THz": {"by_the_defects": 110, "by_their_mass_alone": 37, "by_their_bonds_alone": 100, "in_the_pure_crystal": 40}}}, "lowest_resonance": "none up to 28 THz, below which over 90% of the pure crystal's heat is carried", "the_guest's_neighbours": [{"to": "1 C", "distance_Å": 1.08, "stretching_constant_eV_per_Å2": 28.9}, {"to": "2 C", "distance_Å": 1.96, "stretching_constant_eV_per_Å2": 0.4}, {"to": "1 C", "distance_Å": 1.99, "stretching_constant_eV_per_Å2": 1.1}], "C's_neighbours_in_the_pure_crystal": [{"to": "4 C", "distance_Å": 1.54, "stretching_constant_eV_per_Å2": 13.8}], "principal_stiffnesses_against_moving_that_atom_alone_eV_per_Å2": {"H": [5.6, 6.1, 32.3], "C in the pure crystal": [46.2, 46.2, 46.2]}}, "HSE06": {"mean_conductivity_at_300_K_W_per_m_K": {"pure": 2510, "1e17 per cm³": 2500, "1e18 per cm³": 2380, "1e19 per cm³": 1710, "1e20 per cm³": 711, "1e21 per cm³": 246}, "defects_per_cm3_that_lower_it_by": {"a tenth": 2e+18, "half": 2.6e+19}, "with_1e20_defects_per_cm3": {"fall_at_300_K_percent": 72, "added_thermal_resistivity_at_300_K_m_K_per_kW": 1.0, "conductivity_at_300_K_with_part_of_the_scattering_W_per_m_K": {"the change of mass alone": 1750, "the change of the bonds alone": 644}, "other_conductivities_W_per_m_K": {"at 200 K": {"pure": 5440, "with_defects": 1370}, "at 400 K": {"pure": 1700, "with_defects": 559}, "at 600 K": {"pure": 1060, "with_defects": 461}, "with boundaries that limit free paths to 20 nm, at 300 K": {"pure": 79.3, "with_defects": 63.1}, "with boundaries that limit free paths to 100 nm, at 300 K": {"pure": 323, "with_defects": 167}, "with boundaries that limit free paths to 1000 nm, at 300 K": {"pure": 1300, "with_defects": 351}}, "below_which_half_of_the_heat_is_carried_by_relaxation_times_at_300_K": {"frequency_THz": {"pure": 14}, "free_path_nm": {"pure": 580}}, "mean_scattering_rates_of_phonons_at_300_K_per_ns": {"4 THz": {"by_the_defects": 0.58, "by_their_mass_alone": 0.032, "by_their_bonds_alone": 0.59, "in_the_pure_crystal": 3.3}, "6 THz": {"by_the_defects": 3.2, "by_their_mass_alone": 0.16, "by_their_bonds_alone": 3.9, "in_the_pure_crystal": 6.9}, "8 THz": {"by_the_defects": 12, "by_their_mass_alone": 0.49, "by_their_bonds_alone": 38, "in_the_pure_crystal": 11}, "12 THz": {"by_the_defects": 84, "by_their_mass_alone": 2.3, "by_their_bonds_alone": 110, "in_the_pure_crystal": 17}, "16 THz": {"by_the_defects": 180, "by_their_mass_alone": 7.8, "by_their_bonds_alone": 160, "in_the_pure_crystal": 19}, "24 THz": {"by_the_defects": 120, "by_their_mass_alone": 37, "by_their_bonds_alone": 110, "in_the_pure_crystal": 38}}}, "lowest_resonance": "none up to 28 THz, below which over 90% of the pure crystal's heat is carried", "the_guest's_neighbours": [{"to": "1 C", "distance_Å": 1.07}, {"to": "2 C", "distance_Å": 1.94}, {"to": "1 C", "distance_Å": 1.97}], "C's_neighbours_in_the_pure_crystal": [{"to": "4 C", "distance_Å": 1.53, "stretching_constant_eV_per_Å2": 15.6}], "principal_stiffnesses_against_moving_that_atom_alone_eV_per_Å2": {"H": [5.6, 6.3, 33.0], "C in the pure crystal": [48.9, 48.9, 48.9]}}, "PBEsol": {"mean_conductivity_at_300_K_W_per_m_K": {"pure": 2220, "1e17 per cm³": 2200, "1e18 per cm³": 2050, "1e19 per cm³": 1360, "1e20 per cm³": 493, "1e21 per cm³": 154}, "defects_per_cm3_that_lower_it_by": {"a tenth": 1.4e+18, "half": 1.8e+19}, "with_1e20_defects_per_cm3": {"fall_at_300_K_percent": 78, "added_thermal_resistivity_at_300_K_m_K_per_kW": 1.6, "conductivity_at_300_K_with_part_of_the_scattering_W_per_m_K": {"the change of mass alone": 1570, "the change of the bonds alone": 474}, "other_conductivities_W_per_m_K": {"at 200 K": {"pure": 4770, "with_defects": 861}, "at 400 K": {"pure": 1510, "with_defects": 424}, "at 600 K": {"pure": 934, "with_defects": 373}, "with boundaries that limit free paths to 20 nm, at 300 K": {"pure": 79.5, "with_defects": 61.4}, "with boundaries that limit free paths to 100 nm, at 300 K": {"pure": 319, "with_defects": 151}, "with boundaries that limit free paths to 1000 nm, at 300 K": {"pure": 1210, "with_defects": 272}}, "below_which_half_of_the_heat_is_carried_by_relaxation_times_at_300_K": {"frequency_THz": {"pure": 14}, "free_path_nm": {"pure": 490}}, "mean_scattering_rates_of_phonons_at_300_K_per_ns": {"4 THz": {"by_the_defects": 1.7, "by_their_mass_alone": 0.036, "by_their_bonds_alone": 1.8, "in_the_pure_crystal": 4.1}, "6 THz": {"by_the_defects": 12, "by_their_mass_alone": 0.18, "by_their_bonds_alone": 17, "in_the_pure_crystal": 8.2}, "8 THz": {"by_the_defects": 70, "by_their_mass_alone": 0.54, "by_their_bonds_alone": 250, "in_the_pure_crystal": 13}, "12 THz": {"by_the_defects": 170, "by_their_mass_alone": 2.6, "by_their_bonds_alone": 190, "in_the_pure_crystal": 19}, "16 THz": {"by_the_defects": 180, "by_their_mass_alone": 9.2, "by_their_bonds_alone": 170, "in_the_pure_crystal": 22}, "24 THz": {"by_the_defects": 110, "by_their_mass_alone": 39, "by_their_bonds_alone": 100, "in_the_pure_crystal": 42}}}, "lowest_resonance": {"frequency_THz": 11}, "the_guest's_neighbours": [{"to": "1 C", "distance_Å": 1.08}, {"to": "1 C", "distance_Å": 1.93}, {"to": "1 C", "distance_Å": 1.95}, {"to": "1 C", "distance_Å": 1.97}], "C's_neighbours_in_the_pure_crystal": [{"to": "4 C", "distance_Å": 1.54, "stretching_constant_eV_per_Å2": 14.2}], "principal_stiffnesses_against_moving_that_atom_alone_eV_per_Å2": {"H": [5.1, 6.2, 33.2], "C in the pure crystal": [45.1, 45.1, 45.1]}}}, "agreement": "At 300 K, 1e20 of these defects per cm³ lower the mean conductivity by 71% in r²SCAN, 72% in HSE06 and 78% in PBEsol. So the methods roughly agree on the added resistivity, whose largest value is 1.56 times the smallest. Beside that of the C that it replaces, the guest's mean stiffness is 68% lower in r²SCAN, 69% lower in HSE06 and 67% lower in PBEsol. In every method the change of the bonds alone scatters more than that of mass. The lowest resonance is at 11 THz in PBEsol, but r²SCAN and HSE06 have none in the range that was searched.", "structure": {"host": {"cell_in_Å": {"r²SCAN": {"a": 3.561}, "HSE06": {"a": 3.543}, "PBEsol": {"a": 3.555}}, "sites_in_r²SCAN": [["C", "8a", 0.125, 0.125, 0.125]], "origin_choice": 2, "starting_structure": "a measured one from the Crystallography Open Database"}, "the_guest's_place_in_r²SCAN_as_fractions_of_the_cell": [0.222, 0.038, 0.222], "nearby_atoms_in_r²SCAN_in_Å_from_the_guest_with_x_along_a_and_y_in_the_plane_of_a_and_b": [["H", 0.0, 0.0, 0.0], ["C", 0.61, -0.64, 0.61], ["C", 0.63, 1.28, -1.35], ["C", -1.34, 1.29, 0.63], ["C", -1.33, -0.64, -1.33], ["C", 1.46, 0.3, 1.46], ["C", -0.33, -1.48, 1.45], ["C", 1.45, -1.48, -0.33], ["C", 1.43, 2.08, -0.35], ["C", -0.35, 2.08, 1.43], ["C", -0.34, -1.46, -2.12], ["C", -2.12, -1.45, -0.34], ["C", -2.13, 0.31, 1.44], ["C", 1.44, 0.31, -2.13], ["C", 2.32, 1.19, 0.55], ["C", 0.55, 1.19, 2.32], ["C", 2.33, -0.58, -1.23], ["C", -1.23, -0.58, 2.32], ["C", 0.55, -2.35, -1.23], ["C", -1.23, -2.35, 0.54]]}, "notes": {"on all the methods": ["These values are for this defect alone, spread at random, with no clusters or precipitates. The higher concentrations may be far more than the crystal can dissolve.", "Scattering by the defect's spin, or by its hopping between equivalent distortions, is left out.", "In r²SCAN the guest has moved 0.6 Å off the site of the C that it replaces, so it isn't a plain substitution.", "In r²SCAN the defect has less symmetry in the small supercell than in the large one. So where HSE06 and PBEsol split neighbours or stiffnesses that are alike in r²SCAN, that's probably their small supercell's doing.", "Spin–orbit coupling is left out.", "In r²SCAN, the added resistivity at 1e20 per cm³ changes by 0.89% without the finest mesh of wavevectors, by relaxation times, and by under 0.1% if the second neighbours' own force constants come from the strain alone.", "In the small supercell, one k-point leaves a force of up to 0.18 eV/Å in r²SCAN on the structure that was relaxed with several. So the defect feels its periodic images strongly there, and the other methods' differences from r²SCAN are less sure.", "The pure crystal's own force constants and scattering rates were calculated once beforehand, in 65 core-hours, which the runs below leave out."]}, "run_times": ["r²SCAN relaxation in VASP, 2 runs (64 to 216 atoms): 218 to 978 s each on 32 vCPUs (AMD EPYC).", "r²SCAN relaxation in VASP (64 atoms): 42 s on 16 vCPUs (AMD EPYC).", "r²SCAN force constants in VASP, 2 runs (64 atoms): 606 to 1,392 s each on 16 vCPUs (AMD EPYC, Intel Xeon).", "the change in the force constants, and the supercell's stability, 4 runs: 1 to 2 s each on 4 vCPUs (AMD EPYC, Intel Xeon).", "r²SCAN force constants in VASP, 7 runs (216 atoms): 675 to 1,100 s each on 32 vCPUs (AMD EPYC, Intel Xeon).", "the T-matrix, and the Boltzmann equation in phono3py, 3 runs: 289 to 538 s each on 16 vCPUs (AMD EPYC, Intel Xeon).", "the scattering's phase shifts, for any resonances, 3 runs: 85 to 96 s each on 16 vCPUs (AMD EPYC, Intel Xeon).", "HSE06 relaxation in VASP (64 atoms): 230 s on 16 vCPUs (Intel Xeon).", "HSE06 single point, with the orbitals' phases, in VASP (64 atoms): 186 s on 16 vCPUs (AMD EPYC).", "HSE06 force constants in VASP, 3 runs (64 atoms): 531 to 2,712 s each on 16 vCPUs (AMD EPYC, Intel Xeon).", "PBEsol relaxation in VASP (64 atoms): 160 s on 16 vCPUs (AMD EPYC).", "PBEsol force constants in VASP (64 atoms): 849 s on 16 vCPUs (Intel Xeon)."]}